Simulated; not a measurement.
{"step": "hfac* → CHC(CF3)O* + CF3CO*", "abbreviations": {"hfac": "hexafluoroacetylacetonate, C5HO2F6"}, "face": "Ir(211)", "about": "Part of a network of reactions for the thermal atomic layer deposition of Ir on itself. The slab was cut from the crystal at rev-vdW-DF2's lattice (a = 3.859 Å), and is 8.5 Å thick, with its lowest 50% of atoms held. It has (111) terraces three atoms wide, between (100) steps. In rev-vdW-DF2's tests of this slab with Cl, CO and an adatom, a finer k-mesh than the energies' moved an energy of adsorption by up to 0.008 eV (0.4%), a wider cell (where the site was the same) by 0.009 eV (0.5%), and more held layers by 0.02 eV (1.2%), where the percentages are of those energies' mean size.", "method": "Plane-wave PAW DFT in our DFT code. rev-vdW-DF2 made the structures and vibrations, from starts that learned potentials proposed, and r²SCAN+rVV10, optB88-vdW and RPBE are single points on those structures. optB88-vdW is close kin to rev-vdW-DF2, so their agreement shows little, and RPBE has no dispersion, so it binds large fragments too weakly. A star marks what is adsorbed. Each fragment is alone in its cell on a clean face, where a film that grows is crowded and rough. Energies are electronic, with no zero-point energy unless they say so. The slab is Ir120, with its lowest 60 atoms held, in a cell of 1.82 nm² by 27.5 Å, with a dipole correction. Its k-mesh is 2×2 shifted for structures and 2×2 shifted for energies, which are extrapolated from a Gaussian smearing of 0.2 eV. Each energy had a search for lower electronic states. rev-vdW-DF2's also tested for a magnet, and the other methods have spin only where it found one. Wavenumbers are with the slab held still, so by the reduced mass the stretch of a bond to one of its atoms is too low, by up to about half where that atom is much the lighter. Reactants and products are each at their lowest found, and apart, from runs that aren't among those timed here. Atoms count as bonded within 1.22 times the sum of their covalent radii plus 0.1 Å, and hollows of different stacking aren't told apart.", "search": "The learned potential PET-MAD began 18 scans and 40 guesses with the bonds half made, and refined the lowest, which it also tried at 24 other places. Another learned potential climbed from 32 copies of the lowest tops. DFT tried 4 of the lowest paths, and a lower one may exist. Moves between sites and conformers are taken to be faster than the step. One calculator jumped between all these structures, which is the likely cause of any warning on its trajectory's energy.", "known_errors": ["Against 15 barriers of small molecules on Ru, Rh, Ir and NiAl, derived from measurements (three are those of functionals that match molecular beams, one of them RPBE), the mean absolute error was 0.41 eV (46% of the mean size) in rev-vdW-DF2, 0.50 (55%) in r²SCAN+rVV10, 0.35 (39%) in optB88-vdW and 0.16 (18%) in RPBE. On average rev-vdW-DF2 put the 7 from the gas 0.56 eV (77%) too low, the 5 splittings on the surface 0.29 eV (31%) too low and the 3 recombinations 0.28 eV (22%) too high. In rev-vdW-DF2, 29 differences between them of over 0.2 eV (0.87 on average) were 58% off, and 86% had the right sign. So rev-vdW-DF2 missed our pass mark (0.2 eV and 25%, with differences under 50% off and 85% right in sign). RPBE met it. Trends between faces are barely tested. No measured case had a halogen, a precursor or a large ligand, or was on Mo or a silicide.", "A random 162 steps were searched again on PET-MAD alone, about three times as hard and from another seed. In rev-vdW-DF2 its top was over 0.1 eV lower (about 14% of a typical barrier) in 24, and that much higher in 11. Only 10 of the lower ones were converged saddles that lead to the products, and those were at most 0.5 eV lower.", "As a test of the program alone, VASP made r²SCAN+rVV10 single points on the same structures for 1099 steps of smaller fragments without spin. Its barriers differed from our DFT code's by a mean 0.004 eV (0.6% of their mean size), and by at most 0.03."], "outcome": "The top is a saddle that was converged on DFT's forces, with a negative curvature along its mode. DFT relaxations from its two sides gave the structures before and after it. Those could stop at 0.05 eV/Å, so either may be a shelf and no true minimum.", "top_above_the_reactants_eV": {"rev-vdW-DF2": 0.61, "r²SCAN+rVV10": 0.65, "optB88-vdW": 0.59, "RPBE": 0.59, "range": "0.06 eV, 10% of their mean size (0.06 eV without RPBE)"}, "reaction_energy_eV": {"rev-vdW-DF2": -0.48, "r²SCAN+rVV10": -0.49, "optB88-vdW": -0.47, "RPBE": -0.75, "range": "0.28 eV, 51% of their mean size (0.02 eV without RPBE)", "signs": "agree"}, "rates": {"about": "By transition-state theory, at kT/h over the highest in free energy of the top and the two sides, with no tunnelling, diffusion or count of equivalent paths. Where two fragments meet, a constant is per site, and is to be multiplied by both coverages. The adsorbate's atoms vibrate harmonically on a rigid slab, with imaginary modes and those under 50 cm⁻¹ raised to that, which understates the entropy of what is loosely bound.", "°C": [200, 300, 400], "forward": {"rev-vdW-DF2_zero_point_change_to_the_top_eV": -0.05, "rev-vdW-DF2_prefactor_over_the_top_at_300_°C_per_s": "1.1e+13", "log10_rate_constant_per_s": {"rev-vdW-DF2": [7.0, 8.1, 8.9], "r²SCAN+rVV10": [6.6, 7.7, 8.6], "optB88-vdW": [7.2, 8.3, 9.0], "RPBE": [7.1, 8.2, 9.0], "range": [0.6, 0.6, 0.4], "range_without_RPBE": [0.6, 0.6, 0.4]}}, "backward": {"rev-vdW-DF2_zero_point_change_to_the_top_eV": -0.01, "rev-vdW-DF2_prefactor_over_the_top_at_300_°C_per_s": "3.8e+12", "log10_rate_constant_per_s": {"rev-vdW-DF2": [1.0, 3.1, 4.5], "r²SCAN+rVV10": [0.5, 2.6, 4.1], "optB88-vdW": [1.4, 3.4, 4.8], "RPBE": [-1.6, 0.9, 2.6], "range": [3.0, 2.5, 2.2], "range_without_RPBE": [0.9, 0.8, 0.7]}}}, "in_rev-vdW-DF2": {"apart": {"hfac*": "O to 1 Ir (×2); C to 1 Ir (×2)", "CHC(CF3)O*": "C to 2 Ir; O to 1 Ir", "CF3CO*": "O to 1 Ir; C to 1 Ir"}, "along_the_path": {"before": {"eV_against_the_top_on_the_structures_mesh": -0.54, "parting_C3–C5_Å": 1.49, "bonded": "O to 1 Ir (×2); C to 1 Ir (×2)"}, "top": {"eV_against_the_top_on_the_structures_mesh": 0.0, "parting_C3–C5_Å": 2.08, "bonded": "O to 1 Ir (×2); C to 1 Ir (×2)"}, "after": {"eV_against_the_top_on_the_structures_mesh": -0.4, "parting_C3–C5_Å": 2.87, "bonded": "O to 1 Ir (×2); C to 2 Ir; C to 1 Ir"}}, "at_the_top": {"bonds_to_the_slab_Å": {"O1–Ir(s)": [2.0], "C3–Ir(s)": [2.05], "C5–Ir(s)": [2.02], "O6–Ir(s)": [2.12]}, "own_bonds_Å": {"O1–C2": 1.31, "C2–C3": 1.38, "C5–O6": 1.27, "C5–C7": 1.54, "C7–F8": 1.35, "C7–F9": 1.35, "C7–F10": 1.34, "C2–C11": 1.53, "C11–F12": 1.35, "C11–F13": 1.36, "C11–F14": 1.35}, "bader_charge_e": -0.88, "bader_charges_e": {"O1": -1.0, "C2": 0.68, "C3": -0.18, "C5": 0.71, "O6": -1.02, "C7": 1.8, "F8": -0.61, "F9": -0.61, "F10": -0.64, "C11": 1.76, "F12": -0.61, "F13": -0.62, "F14": -0.63}, "work_function_eV": {"clean": 5.53, "with_it": 5.85}, "d_band_centre_of_the_bonded_atoms_when_clean_eV": -1.9, "largest_move_of_a_slab_atom_Å": 0.11, "wavenumbers_cm-1": "203i 23 31 35 50 61 75 109 159 161 185 215 238 268 278 346 398 450 465 491 502 547 555 572 635 676 691 706 804 819 894 1067 1073 1081 1114 1134 1168 1178 1290 1348 1431 3086", "structure_Å": "O1 0.00 0.00 1.85; C2 0.37 1.20 2.23; C3 -0.05 2.39 1.68; H4 0.41 3.32 2.02; C5 -2.01 3.05 1.88; O6 -2.09 4.31 2.02; C7 -2.70 2.25 3.02; F8 -4.02 2.53 2.99; F9 -2.21 2.61 4.22; F10 -2.55 0.92 2.88; C11 1.41 1.15 3.35; F12 0.93 0.49 4.43; F13 2.53 0.49 2.93; F14 1.78 2.39 3.74; Ir(s) -0.81 -0.34 0.06; Ir(s) -1.35 2.35 0.10; Ir(s) -1.91 5.06 0.05"}}, "notes": ["Whatever has over nine atoms other than H is in a wider cell than the rest. Each energy is taken against its own cell's clean slab."], "run_times": ["a search for a fragment's poses with the learned potential PET-MAD (134 atoms): 1,487 s on 16 vCPUs (AMD EPYC).", "a search for a step's saddles with the learned potential PET-MAD (134 atoms): 1,013 s on 16 vCPUs (Intel Xeon).", "rev-vdW-DF2 search for a saddle and its ends in our DFT code, with the learned potential PET-MAD choosing the steps, 2 runs (134 atoms): 1,416 to 4,490 s each on 16 vCPUs (AMD EPYC).", "rev-vdW-DF2 relaxation of a slab in our DFT code (120 atoms): 117 s on 16 vCPUs (AMD EPYC).", "rev-vdW-DF2 single point on a slab in our DFT code, with a search for lower electronic states, 3 runs (120 to 134 atoms): 104 to 699 s each on 16 vCPUs (AMD EPYC).", "r²SCAN+rVV10 single point on a slab in our DFT code, with a search for lower electronic states, 2 runs (120 to 134 atoms): 311 to 442 s each on 16 vCPUs (AMD EPYC).", "optB88-vdW single point on a slab in our DFT code, with a search for lower electronic states, 2 runs (120 to 134 atoms): 120 to 378 s each on 16 vCPUs (AMD EPYC, Intel Xeon).", "RPBE single point on a slab in our DFT code, with a search for lower electronic states, 2 runs (120 to 134 atoms): 76 to 91 s each on 16 vCPUs (AMD EPYC, Intel Xeon).", "searches for saddles and their ends with a learned potential, and not DFT (134 atoms): 28 s on one shared H100.", "rev-vdW-DF2 force constants of an adsorbate by finite differences in our DFT code, 3 runs (134 atoms): 2,085 to 2,642 s each on 16 vCPUs (AMD EPYC, Intel Xeon)."]}